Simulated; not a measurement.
{"formula": "CsNa2SbS4", "space_group": "I-42m", "property": "effective masses", "method": {"name": "r²SCAN+rVV10 without spin–orbit coupling or phonons, as the bare bands' conductivity masses, averaged over each edge's carriers at 300 K", "program": "The DFT code and BoltzTraP2 26.3.1", "known_error": "We have no test on bands as narrow as its holes', whose masses depend strongly on the functional, and whose real carriers often hop as small polarons, while in our tests the electrons' masses of 12 semiconductors were 8% off HSE06's."}, "notes": ["A carrier's mass is the harmonic mean over directions.", "The distance to the next band is the least at one k-point, among the states within 0.1 eV of the edge.", "Coordinates of k are in the reciprocal axes of the conventional cell.", "The remaining notes are on the crystal's structure and ground state.", "The gap in r²SCAN+rVV10 is typically 20 to 30% too narrow, by our tests."], "values": {"electron_mass_mₑ": 1.1, "electron_masses_by_direction_mₑ": {"in the ab plane": 1.3, "along c": 0.89}, "electron_density_of_states_mass_mₑ": 1.0, "effective_density_of_conduction_states_at_300_K_per_cm3": 2.7e+19, "conduction_bottom_at": "zone-boundary point k = (0, 0, 1)", "distance_to_the_next_conduction_band_eV": 1.83, "hole_mass_mₑ": 3.3, "hole_masses_by_direction_mₑ": {"in the ab plane": 3.0, "along c": 4.2}, "hole_density_of_states_mass_mₑ": 6.5, "effective_density_of_valence_states_at_300_K_per_cm3": 4.2e+20, "valence_top_at": "zone-boundary point k = (0, 0, 1)", "distance_to_the_next_valence_band_eV": 0.0}, "structure": {"cell": {"a": 7.313, "c": 8.759}, "sites": [["Cs", "2a", 0, 0, 0], ["Na", "4d", 0, 0.5, 0.25], ["Sb", "2b", 0, 0, 0.5], ["S", "8i", 0.1873, 0.1873, 0.3497]], "relaxed_in": "r²SCAN+rVV10", "starting_structure": "a calculated one from the Alexandria database"}, "ground_state": {"method": "r²SCAN+rVV10", "program": "dft", "energy_above_hull_meV_per_atom": 3, "magnetic_order": "none"}, "run_times": {"this_property": ["r²SCAN+rVV10 single point with band energies, 3 runs (8 atoms, 75 k-points): from 6 s (bands at 5 k-points) to 8 s (bands at 30 k-points) on 4 vCPUs (AMD EPYC), summing to 21 s.", "r²SCAN+rVV10 single point with band energies, 4 runs (8 atoms, 75 k-points): from 10 s (bands at 160 k-points) to 19 s (bands at 320 k-points) on 16 vCPUs, summing to 54 s.", "BoltzTraP2, band interpolation and Boltzmann transport (8 atoms, 6 bands, 352 irreducible k-points): 10 s on 4 vCPUs (Intel Xeon).", "Together these used 16 vCPU-minutes."]}}